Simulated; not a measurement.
{"formula": "Bi3Se4", "space_group": "Cmmm", "property": "electric field gradients and quadrupole couplings", "method": {"name": "r²SCAN+rVV10", "program": "dft", "known_error": "In our tests on 74 crystals, 83 quadrupole couplings of various elements lay typically 10% from the measured ones, and within 25% four times in five, though small ones can be far off."}, "notes": ["The gradients are for atoms at rest. Vzz is the tensor's principal value of largest size. A coupling is the size of eQVzz/h, for the isotope's tabulated quadrupole moment Q (Stone, IAEA, INDC(NDS)-0833, 2021, and for Bi arXiv:2503.19488). A site's number counts its element's sites in the structure's order. The gradients are calculated with harder PAW data than usual, which can change the gradients at elements other than Bi by about a tenth.", "Spin–orbit coupling is left out, which can move the gradients at and beside Bi. In our tests it moved some heavy elements' by next to nothing, and Bi's in Bi₂Se₃ by over half."], "caution": "Some of these results are doubtful; see the notes after them.", "structure": {"cell": {"a": 8.435, "b": 11.666, "c": 4.25}, "sites": [["Bi", "2a", 0, 0, 0], ["Bi", "4f", 0.25, 0.25, 0.5], ["Se", "4h", 0.2448, 0, 0.5], ["Se", "4i", 0, 0.2543, 0]], "relaxed_in": "r²SCAN+rVV10", "starting_structure": "a calculated one from the Alexandria database"}, "values": {"sites": {"Bi1": {"Vzz_1e21_V_per_m2": 7.48, "asymmetry": 0.08, "Vzz_axis": "along b (towards a neighbouring Se)", "isotope": "209Bi", "quadrupole_coupling_size_MHz": 76.3, "highest_NQR_line_MHz": 12.7}, "Bi2": {"Vzz_1e21_V_per_m2": 11.4, "asymmetry": 0.14, "Vzz_axis": "towards a neighbouring Se", "isotope": "209Bi", "quadrupole_coupling_size_MHz": 116, "highest_NQR_line_MHz": 19.3}, "Se1": {"Vzz_1e21_V_per_m2": 12.9, "asymmetry": 0.2}, "Se2": {"Vzz_1e21_V_per_m2": -12.5, "asymmetry": 0.06}}}, "ground_state": {"method": "r²SCAN+rVV10", "program": "dft", "energy_above_hull_meV_per_atom": 89, "magnetic_order": "none"}, "notes_on_the_results": {"notes": ["By Löwdin's projections, Bi1's p orbital along the axis of Vzz holds 0.75 electrons, and the two across it 0.78 each on average; Bi2's p orbital along the axis of Vzz holds 0.79 electrons, and the two across it 0.85 each on average. These counts move charge from anions to cations, so they compare only between sites with like neighbours, and to about 0.03 electron. In our tests an imbalance of under 0.2 electron followed the gradient poorly.", "At Se1 and Se2, a coarser mesh of k-points may change the gradient by up to a quarter, or by 0.04 × 10²¹ V/m² where it is small.", "The remaining notes are on the crystal's structure and ground state.", "Another structure of this formula, one from Alexandria in space group R-3m, lies 13 meV per atom below the crystal.", "Spin–orbit coupling takes the ground state's density of states at the Fermi level from 0.39 to 0.28 per eV per atom."]}, "run_times": {"this_property": ["r²SCAN+rVV10 single point with electric field gradients, 2 runs (7 atoms, 800 eV cutoff): 35 s (960 k-points) and 56 s (2,000 k-points) on 16 vCPUs (AMD EPYC).", "r²SCAN+rVV10 single point (7 atoms, 432 k-points): 35 s on 4 vCPUs (AMD EPYC).", "Together these used 27 vCPU-minutes."]}}